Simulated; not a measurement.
{"defect": "Sn in place of Ga", "passivant": "F", "place": "6.9 Å into the amorphous InGaZnO₄ from interface 1, amorphous InGaZnO₄ under amorphous Al₂O₃", "stack": "amorphous Al₂O₃ on amorphous InGaZnO₄", "series": ["F beside Sn on the Ga site of amorphous InGaZnO₄ in a stack of amorphous Al₂O₃ on amorphous InGaZnO₄, by its depth at interface 1, amorphous InGaZnO₄ under amorphous Al₂O₃"], "model": "The clean cell has 270 atoms and is 11.0 × 11.0 Å in the plane. It repeats 14 Å of amorphous InGaZnO₄ and 11 Å of amorphous Al₂O₃, with no vacuum. The periodic stack has 14 Å of amorphous InGaZnO₄ and 11 Å of amorphous Al₂O₃, with two abrupt interfaces and no hydrogen. Both glasses were melted and quenched together, with walls to keep their cations from mixing, on the learned potential NEP89, and then annealed on the learned potential PET-MAD, while a restraint kept the layers from polarising along the normal. This one was chosen from 8 that r²SCAN relaxed, by their energies, gaps, built-in fields and odd coordinations. r²SCAN aged it by keeping whichever of 630 local disturbances lowered it, and relaxed its atoms and its period at a fixed area. The disorder of so small a cell leaves a built-in field of about 0.4 V/nm in the amorphous InGaZnO₄, in r²SCAN. It is one model of many possible local structures.", "method": "Plane-wave PAW DFT in our DFT code, with waves that fade out about a cutoff of 510 eV and end at 561, the one k-point (¼, ¼, ¼) and 0.01 eV of Gaussian smearing. The meta-GGA r²SCAN and the screened hybrid HSE06 each relaxed all the atoms, at a fixed lattice. The learned potential PET-MAD, which knows no charge, relaxed 46 starts of the bare defect and 82 with the passivant, and proposed their forms. Rough neutral single points, and then the relaxed states' orbitals, suggested which charges could be stable with the Fermi level between about 0.0 and 2.9 eV on HSE06's scale below. No charge past ±4 was tried, nor past ±2 in a cell that differs from the clean one only by an O atom or an added H. r²SCAN relaxed the likeliest forms, and any that were built by rule, with the charge +1 or 0 when bare and +2, +1 or 0 with the passivant. In each charge that the bare defect or the passivated one held, it also relaxed any new form among the lowest two that another learned potential found from those forms and 32 or more distortions. For the bare and the passivated defect that search had two rounds, whose starts and forms are counted together, repeats included. The second had more and other distortions, and handed up to twice as many forms to r²SCAN. HSE06 relaxed the lowest of them, and further starts. Each charge's lowest state was then solved again with a free spin and a search for lower electronic states. A charge counts only if it stays at the defect, and its periodic images are removed by this study's own solution of Komsa and Pasquarello's model for layered dielectrics. The single points are only of the charges that HSE06 holds. So small a cell can't show a shallow level. A layer's band edges are calculated apart, in the same functional on a k-mesh, and lined up by the potential at its inner atoms. They are the bulk material's, and lack a thin layer's confinement, though a monolayer's are those of the lone sheet. A crystal's have r²SCAN's shift from spin–orbit coupling, which nothing else has, and a glass's lie in the tails of its bands. No energy has vibrations or temperature.", "known_errors": "Against 10 measured activation energies of H₂'s reaction with dangling bonds and of the H's loss, with zero-point terms, HSE06 was 0.35 eV off on average (16% of their size). That missed our marks, but beat predicting no change between like cases. The others' mean misses were: HISS 0.36 eV (17%), r²SCAN 0.39 eV (18%). At the Si and Ge of a channel, its barriers counted from H₂ in the gas were on average 0.33 eV too low (21%), and its energies to free an H atom 0.48 eV too high (18%). Some of the measured barriers count from H₂ dissolved in the oxide, which could move that first error by 0.1 eV (6%) either way. Those are all in Si, SiGe, SiC or SiO₂, and no other material's, passivant's or step's energy was checked. r²SCAN's anharmonic X–H stretches were on average 2.6% from 12 measured ones, some of them on free surfaces. That failed our check, as it did no better between like cases than predicting no change. Against 10 measured levels of dangling bonds at Si and SiC under SiO₂, HSE06 was 0.58 eV off on average (28% of the gap). That failed our check, as it did no better between like cases than predicting no change. On Si its +1/0 levels were on average 0.31 eV too low (28%), and its 0/−1 levels 0.13 eV too high (12%). On SiC those of a C adatom over a second-layer C, which may not be the measured centre, were 2.01 eV too high (62%). Against 46 measured levels of main-group defects in bulk crystals, placed in the middle of such stacks' channels, HSE06 gave a value for 43, and was 0.13 eV off on average (7% of the gap). That missed our marks, but beat predicting no change between like cases. Against 24 measured levels of transition metals placed likewise, HSE06 was 0.18 eV off on average (13% of the gap). That passed our check. Against 9 measured levels in insulators, which are less surely assigned, HSE06 gave a value for 7, and was 0.54 eV off on average (8% of the insulator's calculated gap), mostly too low. That missed our marks, but beat predicting no change between like cases. Against 36 measured valence offsets at insulators, HSE06 was 0.73 eV off on average (36% of their size), mostly too low. That missed our marks, but beat predicting no change between like cases. HSE06's isotropic hyperfine couplings were a median of 22% from 9 measured ones. That missed our marks, but beat predicting no change between like cases. This stack's HSE06 barrier for holes from amorphous InGaZnO₄ into amorphous Al₂O₃, as a mean over its interfaces, is 1.21 eV (127%) under one laboratory's measurement, and has the opposite sign, so which side's band edge is the higher is probably wrong here. A 4×4 k-mesh moved r²SCAN's formation energies of seven defects by up to 0.03 eV (about 1%) in a stack on Si that is 12 Å wide, and a Si vacancy's by 0.18 eV (about 5%) in one of 11 Å. The search for forms had one round unless the method says two, and it can miss a lower one, above all in a glass. After one round, a harder search put some charge over 0.1 eV lower in r²SCAN in 18 of 70 random defects, by 0.55 eV on average (19% of those formation energies) and up to 1.3. After two, a third round did so in 8 of 50 others, by 0.47 eV on average (23% of those formation energies) and up to 1.0. A state with fewer than two unpaired electrons had our DFT code's light search for lower electronic states, and its standard one lowered none of 180 such states. In 139 defects, VASP's r²SCAN levels on the same structures differed by 0.02 eV on average (0.8% of the first layer's HSE06 gap). In 73 cases drawn at random, a wider search from another seed found a passivated form over 0.1 eV lower in r²SCAN for 21, by up to 3.44 eV (74% of its binding energy). In 69 cases, VASP's r²SCAN binding energy on the same structures differed by 0.03 eV on average (0.5%).", "notes": ["The lone interstitial: In HSE06's charge −1 it brings the new bonds Ga6–O258, In21–O75, In23–O237, In30–O237, In33–F271, In36–F271, Zn41–O237, Zn54–O75, Zn56–O224, Zn56–F271 and O82–Al176. Charge +1 is lower in part of the gap, with holes in a new bond between two of the stack's anions beside the F. At the valence edge only the ion is used, since such a glass can trap holes in that way by itself. In HSE06's charge −1 the stack has rebonded well beyond the defect, and an atom over 5 Å away has moved by over 1 Å. Its energy and levels include that rearrangement.", "In HSE06 the valence band of amorphous Al₂O₃ reaches into the gap of amorphous InGaZnO₄, to 0.46 eV, so a level or a Fermi level under that lies in that band.", "Bare: None of the other charges that were tried gave HSE06 a deep level in that range. This cell can't show a shallow level.", "With the passivant: In HSE06's charge 0 the stack has rebonded well beyond the defect, and an atom over 5 Å away has moved by over 1 Å. Its energy and levels include that rearrangement.", "With the passivant: Other charges were tried only in r²SCAN, which gave none that HSE06 took up. This cell can't show a shallow level."], "conventions": "Edges, levels and orbitals count from each functional's own valence edge of amorphous InGaZnO₄, where that layer comes nearest to the bare defect, though a lone interstitial inside that layer counts from the edge at its own place. A built-in field makes that edge vary with depth, which moves any energy that changes the charge. A binding energy is what it takes to remove the passivant, and a reaction energy is negative where passivation gives energy off. An energy at an edge or at mid-gap has the Fermi level there in amorphous InGaZnO₄, and each defect in its lowest held charge. Atoms keep their numbers in the clean stack, added ones follow those, and z runs across the layers. Each near atom is at its periodic image nearest the defect, so a bond may cross the cell's edge. An IAO charge is an atom's charge in our DFT code's intrinsic atomic orbitals.", "band_edges_eV": {"HSE06": {"amorphous InGaZnO₄": {"valence": 0.0, "conduction": 2.62}, "amorphous Al₂O₃": {"valence": 0.46, "conduction": 5.9}}, "HISS": {"amorphous InGaZnO₄": {"valence": 0.0, "conduction": 3.55}, "amorphous Al₂O₃": {"valence": 0.39, "conduction": 6.9}}, "TASK": {"amorphous InGaZnO₄": {"valence": 0.0, "conduction": 2.47}, "amorphous Al₂O₃": {"valence": 0.37, "conduction": 6.49}}, "r²SCAN": {"amorphous InGaZnO₄": {"valence": 0.0, "conduction": 1.51}, "amorphous Al₂O₃": {"valence": 0.43, "conduction": 4.8}}}, "binding_energy_eV": {"against a free F atom": {"at mid-gap": {"HSE06": 2.41, "HISS": 2.51, "r²SCAN": 3.09}, "at the conduction edge": {"HSE06": 3.72, "HISS": 4.29, "r²SCAN": 3.84}}, "against interstitial F, as found at one place 6.3 Å into the amorphous InGaZnO₄": {"at mid-gap, with that in its lowest charge, which in HSE06 is +1": {"HSE06": 0.09}}}, "reaction_energy_at_mid-gap_eV": {"exchanging atoms with F₂ molecules": {"HSE06": -1.63, "HISS": -1.86, "r²SCAN": -2.23}}, "effect on the gap of amorphous InGaZnO₄": {"bare, it has the charge +1 across the gap, as a fixed charge or an ionised donor; with the passivant, it is neutral across the gap": ["HSE06", "HISS", "r²SCAN"]}, "lowest_held_charges_as_the_Fermi_level_rises_through_that_gap": {"bare": {"HSE06": ["+1"], "HISS": ["+1"], "TASK": ["+1"], "r²SCAN": ["+1"]}, "passivated": {"HSE06": ["0"], "HISS": ["0"], "r²SCAN": ["0"]}}, "charge_transition_levels_eV": {"bare": "No deep level was found.", "passivated": "No deep level was found."}, "agreement_of_the_functionals": {"spread_of_the_binding_energy_at_mid-gap": "0.68 eV, or 28% of HSE06's binding energy", "all_give_the_reaction_with_the_elements_one_sign": true, "all_give_one_effect_on_the_gap": true}, "bare_at_mid-gap_in_HSE06": [{"charge": "+1", "net_spin_moment_mu_B": 0, "atoms": [{"atom": "Sn271", "bonds_angstrom": {"O248": 1.962, "O68": 2.035, "O72": 2.106, "O81": 2.144, "O91": 2.153, "O265": 2.154}, "iao_charge": 1.64}, {"atom": "In22", "bonds_angstrom": {"O203": 2.081, "O231": 2.108, "O131": 2.147, "O64": 2.168, "O77": 2.203}, "iao_charge": 1.25, "iao_charge_in_the_clean_stack": 1.23}, {"atom": "O65", "bonds_angstrom": {"Ga19": 1.815, "Zn46": 1.958, "In35": 2.097}, "bond_angles_degrees": [103.0, 122.1, 134.9], "iao_charge": -0.97, "iao_charge_in_the_clean_stack": -0.95}, {"atom": "In24", "bonds_angstrom": {"O195": 2.002, "O263": 2.063, "O132": 2.108, "O91": 2.218, "O110": 2.366}, "iao_charge": 1.16, "iao_charge_in_the_clean_stack": 1.16}, {"atom": "O248", "bonds_angstrom": {"Zn41": 1.949, "Zn54": 1.953, "Sn271": 1.962}, "bond_angles_degrees": [93.9, 95.6, 147.5], "iao_charge": -1.14, "iao_charge_in_the_clean_stack": -1.03}, {"atom": "In35", "bonds_angstrom": {"O231": 2.072, "O109": 2.086, "O65": 2.097, "O126": 2.099, "O256": 2.172}, "iao_charge": 1.18, "iao_charge_in_the_clean_stack": 1.18}, {"atom": "O91", "bonds_angstrom": {"Zn52": 1.978, "Zn42": 2.001, "Sn271": 2.153, "In24": 2.218}, "bond_angles_degrees": [89.5, 94.6, 110.3, 110.7, 126.4, 129.1], "iao_charge": -1.09, "iao_charge_in_the_clean_stack": -1.11}, {"atom": "In37", "bonds_angstrom": {"O203": 2.083, "O261": 2.105, "O242": 2.128, "O68": 2.2, "O218": 2.325}, "iao_charge": 1.19, "iao_charge_in_the_clean_stack": 1.18}], "new_bonds_angstrom": {"In24–O110": 2.37, "In37–O218": 2.32, "In39–O117": 2.18, "O68–Sn271": 2.04, "O72–Sn271": 2.11, "O81–Sn271": 2.14, "O91–Sn271": 2.15, "O248–Sn271": 1.96, "O265–Sn271": 2.15}, "broken_bonds_angstrom": {"In22–O65": 3.12, "In24–O248": 3.53, "In35–O91": 3.66, "In37–O100": 3.15, "In39–O72": 3.4}, "largest_move_of_a_host_atom_angstrom": {"within 5 Å": 0.92, "beyond": 0.51}, "included_correction_for_periodic_images_eV": 0.03}], "passivated_in_HSE06": [{"charge": "0", "net_spin_moment_mu_B": 0, "atoms": [{"atom": "Sn271", "bonds_angstrom": {"O248": 1.955, "O91": 2.01, "O68": 2.033, "F272": 2.104, "O81": 2.143, "O265": 2.199}, "iao_charge": 1.67}, {"atom": "F272", "bonds_angstrom": {"Sn271": 2.104, "In37": 2.387}, "bond_angles_degrees": [97.1], "iao_charge": -0.53}, {"atom": "Ga2", "bonds_angstrom": {"O90": 1.819, "O72": 1.85, "O84": 1.91, "O241": 1.914}, "bond_angles_degrees": [85.2, 96.6, 106.9, 113.7, 123.7, 124.7], "iao_charge": 1.09, "iao_charge_in_the_clean_stack": 1.06}, {"atom": "O102", "bonds_angstrom": {"Ga7": 1.846, "Zn53": 2.052, "In39": 2.138}, "bond_angles_degrees": [90.8, 117.3, 142.0], "iao_charge": -0.93, "iao_charge_in_the_clean_stack": -0.78}, {"atom": "In22", "bonds_angstrom": {"O231": 2.061, "O203": 2.064, "O131": 2.125, "O64": 2.169, "O77": 2.211}, "iao_charge": 1.25, "iao_charge_in_the_clean_stack": 1.23}, {"atom": "O65", "bonds_angstrom": {"Ga19": 1.81, "Zn46": 1.955, "In35": 2.106}, "bond_angles_degrees": [104.1, 122.5, 133.1], "iao_charge": -0.98, "iao_charge_in_the_clean_stack": -0.95}, {"atom": "In24", "bonds_angstrom": {"O195": 2.056, "O263": 2.09, "O224": 2.135, "O110": 2.218, "O132": 2.296}, "iao_charge": 1.19, "iao_charge_in_the_clean_stack": 1.16}, {"atom": "O91", "bonds_angstrom": {"Zn52": 1.943, "Zn42": 1.966, "Sn271": 2.01}, "bond_angles_degrees": [92.9, 113.3, 131.1], "iao_charge": -1.14, "iao_charge_in_the_clean_stack": -1.11}], "new_bonds_angstrom": {"Ga2–O84": 1.91, "Ga3–O132": 1.96, "Ga6–O258": 2.18, "Ga10–O74": 2.27, "In24–O110": 2.22, "In24–O224": 2.13, "In37–O218": 2.34, "In37–F272": 2.39, "In38–O72": 2.04, "Zn42–O195": 2.16, "Zn53–O102": 2.05, "O68–Sn271": 2.03, "O81–Sn271": 2.14, "O91–Sn271": 2.01, "Al146–O213": 2.22, "O248–Sn271": 1.96, "O265–Sn271": 2.2, "Sn271–F272": 2.1}, "broken_bonds_angstrom": {"Ga2–O102": 2.82, "In22–O65": 3.09, "In24–O91": 2.77, "In24–O248": 3.64, "In35–O91": 3.78, "In37–O100": 2.85, "In38–O224": 2.9, "Zn41–O132": 3.22, "Zn50–O195": 2.33, "Zn53–O129": 2.57, "Zn59–O84": 3.64, "Zn60–O263": 2.62}, "largest_move_of_a_host_atom_angstrom": {"within 5 Å": 2.39, "beyond": 1.2}, "included_correction_for_periodic_images_eV": 0.0, "near_atoms_angstrom": {"Sn271": [0.95, -0.2, -0.4], "F272": [-0.95, 0.2, 0.4], "O265": [-0.46, -1.04, -1.86], "O68": [0.82, 1.7, -1.11], "O248": [1.06, -2.02, 0.32], "O81": [1.7, 0.42, 1.51], "In37": [-1.25, 2.35, -0.6], "Zn41": [1.11, -1.41, 2.19], "In21": [-2.58, -0.83, -1.07], "O91": [2.42, -0.41, -1.76], "Zn54": [-0.14, -2.87, -0.93], "O203": [-2.27, 1.06, -1.89], "O218": [-0.38, 2.81, 1.52], "O237": [-1.97, -2.75, -0.29], "Zn53": [1.0, 1.91, 2.69], "Zn52": [1.86, 1.16, -2.75], "Zn60": [2.28, 2.79, -0.32], "In39": [-1.99, 1.92, 2.61], "O72": [-2.74, 0.06, 2.65], "O261": [-2.94, 2.35, 0.67], "O90": [-0.41, -2.15, 3.18], "O102": [-0.47, 1.0, 3.8], "O263": [4.12, 0.96, 0.01], "Ga2": [-2.0, -1.36, 3.58], "O110": [-4.36, -0.36, 0.11], "Zn42": [2.91, -1.93, -2.91], "In24": [4.56, -1.08, -0.12], "O132": [4.25, -0.72, 2.12], "O241": [-3.37, -2.41, 2.74], "In22": [-3.5, 1.91, -3.31], "O195": [4.74, -2.23, -1.81], "Ga7": [-0.91, 0.54, 5.53], "O77": [-2.2, 1.47, -5.05], "O64": [-4.75, 2.67, -1.71], "O224": [5.01, -2.81, 1.04], "O84": [-2.47, -0.75, 5.33], "O231": [-4.84, 0.38, -3.66], "In35": [4.46, 0.96, -4.64], "O131": [-4.0, 3.9, -3.85], "O65": [-5.42, 2.4, -5.69], "Ga19": [-5.28, 4.11, -5.14], "Zn46": [-4.21, 2.29, -7.22]}}], "higher_forms_with_the_passivant": {"charge 0": {"r²SCAN": [{"eV_higher": 0.5, "net_spin_moment_mu_B": 0, "new_bonds_angstrom": {"Ga2–O84": 1.91, "Ga3–O132": 1.93, "Ga6–O258": 2.09, "Ga10–O74": 2.17, "In24–O110": 2.19, "In24–O224": 2.13, "In37–O218": 2.37, "In37–F272": 2.3, "In38–O72": 2.05, "Zn42–O195": 2.24, "Zn53–O102": 2.04, "O68–Sn271": 2.05, "O81–Sn271": 2.1, "O91–Sn271": 2.0, "Al146–O213": 2.15, "O248–Sn271": 1.98, "O263–Sn271": 2.24, "Sn271–F272": 2.24}, "broken_bonds_angstrom": {"Ga2–O102": 2.68, "In22–O65": 2.92, "In24–O91": 3.19, "In24–O248": 3.31, "In29–O263": 2.81, "In35–O91": 3.6, "In37–O100": 2.81, "In38–O224": 2.73, "Zn41–O132": 3.23, "Zn50–O195": 2.33, "Zn53–O129": 2.71, "Zn59–O84": 3.68, "Zn60–O263": 2.61}}, {"eV_higher": 0.92, "net_spin_moment_mu_B": 0, "new_bonds_angstrom": {"In33–O242": 2.33, "In37–O64": 2.28, "In37–F272": 2.12, "O68–Sn271": 1.94, "O72–Sn271": 2.01, "O81–Sn271": 2.11, "O248–Sn271": 2.06, "O265–Sn271": 2.26, "Sn271–F272": 2.09}, "broken_bonds_angstrom": {"In30–O242": 2.99, "In37–O68": 4.06}}]}}, "charges_tried_and_not_held_with_the_passivant": {"r²SCAN": {"+2": "a hole lay in the stack's own filled states, wholly or in part", "+1": "the charge or a change of bonds went elsewhere in the stack"}}, "run_times": ["r²SCAN relaxation in our DFT code, 54 runs (270 to 271 atoms): 71 to 1,335 s each on 16 vCPUs (AMD EPYC, Intel Xeon, Intel Xeon Platinum 8488C).", "search of the defect's forms with the learned potential PET-MAD, 6 runs (270 to 271 atoms): 265 to 718 s each on 16 vCPUs (AMD EPYC, Intel Xeon).", "r²SCAN single point with a search for lower states in our DFT code, 7 runs (270 to 271 atoms): 135 to 276 s each on 16 vCPUs (AMD EPYC, Intel Xeon).", "r²SCAN rough single points on the proposed forms in our DFT code, 13 runs (270 to 271 atoms): 40 to 234 s each on 16 vCPUs (AMD EPYC, Intel Xeon, Intel Xeon 6975P-C, Intel Xeon Platinum 8488C).", "relaxations with a learned potential, and not DFT, 8 runs (270 to 271 atoms): 8 to 20 s each on one shared H100.", "HSE06 relaxation in our DFT code, 5 runs (270 to 271 atoms): 19 to 38 s each on one H200.", "HSE06 single point with a search for lower states in our DFT code, 5 runs (270 to 271 atoms): 34 to 41 s each on one H200.", "HISS single point with a search for lower states in our DFT code (270 atoms): 52 s on one H200.", "HISS single point with a search for lower states in our DFT code (270 atoms): 63 s on one H100.", "TASK single point with a search for lower states in our DFT code, 2 runs (270 atoms): 129 to 154 s each on 16 vCPUs (AMD EPYC).", "HSE06 relaxation in our DFT code, 2 runs (271 atoms): 524 to 585 s each on 16 vCPUs (AMD EPYC, Intel Xeon).", "HSE06 single point with a search for lower states in our DFT code (271 atoms): 1,312 s on 32 vCPUs (Intel Xeon).", "HISS single point with a search for lower states in our DFT code (271 atoms): 758 s on 32 vCPUs (AMD EPYC).", "HSE06 relaxation in our DFT code, 3 runs (271 atoms): 21 to 40 s each on one H100."]}